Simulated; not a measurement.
{"molecule": "LuI3", "what": "How lutetium triiodide ionises, takes up an electron and breaks into ions, in the gas", "formula": "I3Lu", "about": "Each species is calculated as one molecule in vacuum, in its lowest form found. Molecules are chosen to fill series, and some have never been made.", "series": ["The ions of MI3, in the gas", "The ions of LuX3, in the gas", "The ions of LuIₙ, in the gas", "Ions by the loss of I from MI3, in the gas", "Ions by the loss of X from LuX3, in the gas", "Ions by the loss of I from LuIₙ, in the gas"], "method": {"program": "PySCF 2.15.1, with density fitting. Our own code converges most of its orbitals, by direct minimisation, moves the atoms, and does some of its sums in a faster order.", "structures": "Relaxed in ωB97X-D3(BJ) and def2-TZVP (def2-SVP on C and H past 12 atoms), with core potentials beyond Kr, and with diffuse s and p functions for an anion. Differences of its forces gave the harmonic vibrations. Hirshfeld's charges and spins rest on spherical, spin-restricted Hartree–Fock atoms in their ground configurations, with fractional fillings.", "search": "A neutral's shapes, conformers and spins were searched with the learned potential OrbMol-v2, and then with DFT. Each ion was relaxed in its likely spins, first in def2-SVP, from the neutral's structure, from forms that the potential proposed and, with up to 8 atoms, from stretched and bent ones. It's the lowest form that any start reached, even if its bonds changed. Other isomers weren't searched for, and may lie lower.", "energies": "Differences of single points on those structures, with all electrons and scalar relativity (X2C), in x2c-TZVPPall with diffuse s, p and d functions (on H, x2c-TZVPall with a diffuse s). Each electronic state is the lowest found in ωB97X-D3(BJ), and the other methods start from it. Open shells are unrestricted, and so is a singlet where that was found to lower it. The main method is ωB97M-V, whose VV10 term is added after convergence, and B2GP-PLYP is a double hybrid. Each species has the spin that is lowest in ωB97M-V, unless all three other functionals put another lower. PBE0, and r²SCAN more so, tend to spread a hole or an extra electron too widely, which makes such ions too stable. An anion counts only if it holds its electron, in ωB97M-V and at its own structure, since the energy of one that doesn't depends on the basis.", "CCSD(T)": "On BHandHLYP's determinant of the same state, in x2c-QZVPPall with diffuse s to f functions (on H, x2c-TZVPPall with diffuse s and p). The empty orbitals are cut to the natural ones with fillings over about 10⁻⁴, and MP2 adds the rest. The valence is correlated, with the outer core of groups 1 to 12 and the filled d shell of groups 13 and 14. It isn't extrapolated to a complete basis.", "shared_terms": "Every method's value includes the same spin–orbit shift, from two-component X2C with Boettger's screening, in a split-valence basis, with 30% exact and 70% non-collinear Slater exchange, whose spin part is scaled where a transition metal's spin would otherwise change. In tests that scaling itself lowered a state by up to 0.14 eV (2% of an ionisation energy), and which states had it isn't recorded. The shift can also miss much of a degenerate level's lowering, which matters most in small radicals of heavy metals. Adiabatic values and thresholds are for 0 K, with the same unscaled zero-point energies. Vertical ones have none. An affinity is positive where the anion lies below the neutral.", "neutrals_whose_search_was_refined_in_PBE0-D3(BJ)_in_dft": ["LuI3", "LuI2"]}, "checks_against_measurements": ["On 24 measured vertical ionisation energies of transition metals' compounds (d⁰ and d¹⁰ halides and oxides, metallocenes and two carbonyls), ωB97M-V is off by a mean of 0.22 eV (2.3%), which passes the limit of 5% that was set beforehand, as do its trends. It had no case like this one, so this counts as unchecked.", "On 23 measured adiabatic ionisation energies of transition metals' compounds (small oxides, carbonyls, Cp compounds and three monofluorides), ωB97M-V is off by a mean of 0.22 eV (2.9%), which passes the limit of 5% that was set beforehand, as do its trends. It had no case like this one, so this counts as unchecked.", "On 36 measured adiabatic electron affinities of transition metals' compounds (mostly oxides and carbonyls, with only two halides), ωB97M-V is off by a mean of 0.20 eV (9.8%), which passes the limit of 12% that was set beforehand, as do its trends. It had no case like this one, so this counts as unchecked.", "On 14 measured vertical detachment energies (two thirds of them of metal halides' closed-shell anions), ωB97M-V is off by a mean of 0.13 eV (2.7%), but that is too few to judge. It gave no value for 1 more. Its mean signed error is -2.0%, and its largest is 0.22 eV. Its differences between related molecules are 17% off, and 5 of the 5 that are clearly not zero have the right sign. The other methods' mean errors are PBE0-D3(BJ) 11.1% on 14, r²SCAN-D4 15.0% on 14, B2GP-PLYP-D3(BJ) 5.4% on 14, CCSD(T) 1.2% on 14.", "On 16 measured thresholds of dissociative ionisation (of halomethanes, three hydrides and three carbonyls), ωB97M-V is off by a mean of 0.25 eV (2.1%), which passes the limit of 3% that was set beforehand, as do its trends. It had no case like this one, so this counts as unchecked.", "Vertical affinities and the other thresholds have no check of their own."], "check_of_the_search": "120 of these molecules, of up to 25 atoms, were drawn at random and calculated again from other starts, with twice the search. Of 63 main-group ones, 59 kept their ionisation energies and adiabatic affinity within 0.05 eV (about 0.5% of an ionisation energy), and in 1 a value changed by over 0.2 eV or only one search found the ion. Of 57 with a transition metal, 54 kept their ionisation energies and adiabatic affinity within 0.05 eV (about 0.5% of an ionisation energy), and in none a value changed by over 0.2 eV or only one search found the ion.", "check_in_a_second_code": "Psi4 1.11 repeated ωB97M-V's single points for 56 small molecules drawn at random, from its own first guess and with no search for the electronic state. Of 99 adiabatic ionisation energies and affinities, 88 agree within 0.02 eV (about 0.2% of an ionisation energy, or 1% of an affinity), and 9 differ by over 0.1 eV. In 8 of those Psi4's total energies are the higher, as they would be if it stopped in a higher state. The median difference is 0.3 meV. ", "doubts": ["ωB97X-D3(BJ)'s bonds from iodine to heavy atoms are often 1 to 2% shorter than PBE0-D3(BJ)'s, and probably too short and stiff. We estimate that this lowers every method's vertical affinity and detachment energy by about 0.05 eV for each iodine, and by up to 0.3 eV (10 to 17%) in SnI4.", "Some of these results are doubtful; see the notes after them."], "ionisation": {"vertical_ionisation_energy": {"eV": {"ωB97M-V": 9.65, "PBE0-D3(BJ)": 9.17, "r²SCAN-D4": 8.98, "B2GP-PLYP-D3(BJ)": 9.4, "CCSD(T)": 9.61}, "agreement": "They agree on its sign, and span 0.67 eV (7% of ωB97M-V's).", "of_which_eV": {"spin–orbit": -0.16}}, "adiabatic_ionisation_energy": {"eV": {"ωB97M-V": 9.19, "PBE0-D3(BJ)": 8.99, "r²SCAN-D4": 9.0, "B2GP-PLYP-D3(BJ)": 9.09, "CCSD(T)": 9.22}, "agreement": "They agree on its sign, and span 0.23 eV (3% of ωB97M-V's).", "of_which_eV": {"zero-point": 0.0, "spin–orbit": -0.06}}, "the_ion's_relaxation_from_the_neutral's_structure_in_ωB97M-V_eV": -0.56, "the_orbital_that_is_emptied_in_ωB97M-V": {"percent_on": {"I 5p": 99}, "rms_radius_Å": 3.0, "without_that_electron_it_is_a": "doublet"}}, "attachment": {"vertical_electron_affinity": {"eV": {"ωB97M-V": 1.52, "PBE0-D3(BJ)": 1.6, "r²SCAN-D4": 1.68, "B2GP-PLYP-D3(BJ)": 1.5, "CCSD(T)": 1.49}, "agreement": "They agree on its sign, and span 0.19 eV (12% of ωB97M-V's).", "of_which_eV": {"spin–orbit": -0.02}}, "adiabatic_electron_affinity": {"eV": {"ωB97M-V": 1.69, "PBE0-D3(BJ)": 1.77, "r²SCAN-D4": 1.81, "B2GP-PLYP-D3(BJ)": 1.7, "CCSD(T)": 1.76}, "agreement": "They agree on its sign, and span 0.12 eV (7% of ωB97M-V's).", "of_which_eV": {"zero-point": 0.01, "spin–orbit": -0.02}}, "anion's_vertical_detachment_energy": {"eV": {"ωB97M-V": 1.76, "PBE0-D3(BJ)": 1.83, "r²SCAN-D4": 1.87, "B2GP-PLYP-D3(BJ)": 1.74, "CCSD(T)": 1.75}, "agreement": "They agree on its sign, and span 0.13 eV (7% of ωB97M-V's).", "of_which_eV": {"spin–orbit": -0.01}}, "the_ion's_relaxation_from_the_neutral's_structure_in_ωB97M-V_eV": -0.17, "the_extra_electron's_orbital_in_the_relaxed_anion_in_ωB97M-V": {"percent_on": {"Lu 6s": 41, "Lu 5d": 29, "I 5p": 6, "beyond the free atoms' filled and partly filled shells": 23}, "rms_radius_Å": 2.1, "without_that_electron_it_is_a": "singlet"}}, "breaking": {"a_threshold_is": "The least energy that an electron has to bring, for two parts at rest in their lowest forms. An ion can appear later than that, since no barrier or rate of breaking is calculated, and attachment happens only at the molecule's resonances, which aren't calculated either. A negative threshold means that the step gives out energy. To break a bond into neutrals or an ion pair, an electron usually has to excite the molecule first, which can take several eV more than the energy given. Only the breaks that are listed were calculated, and another, such as one within a ligand or the loss of H2 or HX, may need less.", "breaks": [{"parts": [{"species": "LuI2", "name": "lutetium diiodide", "spins": {"LuI2": "doublet", "LuI2⁺": "singlet", "LuI2⁻": "singlet"}, "in_ωB97M-V_eV": {"adiabatic ionisation energy": 6.8, "adiabatic electron affinity": 2.02}}, {"species": "I", "name": "iodine atom", "spins": {"I": "doublet", "I⁺": "triplet", "I⁻": "singlet"}, "in_ωB97M-V_eV": {"adiabatic ionisation energy": 10.32, "adiabatic electron affinity": 2.92}}], "thresholds": [{"bond dissociation energy at 0 K": "LuI3 → LuI2 + I", "eV": {"ωB97M-V": 3.72, "PBE0-D3(BJ)": 3.76, "r²SCAN-D4": 3.84, "B2GP-PLYP-D3(BJ)": 3.82, "CCSD(T)": 3.72}, "agreement": "They agree on its sign, and span 0.12 eV (3% of ωB97M-V's).", "of_which_eV": {"zero-point": -0.02, "spin–orbit": -0.27}}, {"dissociative ionisation": "e⁻ + LuI3 → LuI2⁺ + I + 2 e⁻", "eV": {"ωB97M-V": 10.52, "PBE0-D3(BJ)": 10.53, "r²SCAN-D4": 10.58, "B2GP-PLYP-D3(BJ)": 10.6, "CCSD(T)": 10.49}, "agreement": "They agree on its sign, and span 0.11 eV (1% of ωB97M-V's).", "of_which_eV": {"zero-point": -0.01, "spin–orbit": -0.28}, "dissociation_energy_of_LuI3⁺_into_these_in_ωB97M-V_eV": 1.33}, {"dissociative ionisation": "e⁻ + LuI3 → LuI2 + I⁺ + 2 e⁻", "eV": {"ωB97M-V": 14.05, "PBE0-D3(BJ)": 14.12, "r²SCAN-D4": 14.22, "B2GP-PLYP-D3(BJ)": 14.09, "CCSD(T)": 13.97}, "agreement": "They agree on its sign, and span 0.25 eV (2% of ωB97M-V's).", "of_which_eV": {"zero-point": -0.02, "spin–orbit": -0.48}, "dissociation_energy_of_LuI3⁺_into_these_in_ωB97M-V_eV": 4.85}, {"dissociative attachment": "e⁻ + LuI3 → LuI2⁻ + I", "eV": {"ωB97M-V": 1.7, "PBE0-D3(BJ)": 1.95, "r²SCAN-D4": 2.18, "B2GP-PLYP-D3(BJ)": 1.94, "CCSD(T)": 1.71}, "agreement": "They agree on its sign, and span 0.48 eV (28% of ωB97M-V's).", "of_which_eV": {"zero-point": -0.02, "spin–orbit": -0.26}, "dissociation_energy_of_LuI3⁻_into_these_in_ωB97M-V_eV": 3.39}, {"dissociative attachment": "e⁻ + LuI3 → LuI2 + I⁻", "eV": {"ωB97M-V": 0.8, "PBE0-D3(BJ)": 0.79, "r²SCAN-D4": 0.84, "B2GP-PLYP-D3(BJ)": 0.91, "CCSD(T)": 0.78}, "agreement": "They agree on its sign, and span 0.13 eV (16% of ωB97M-V's).", "of_which_eV": {"zero-point": -0.02, "spin–orbit": 0.03}, "dissociation_energy_of_LuI3⁻_into_these_in_ωB97M-V_eV": 2.49}, {"ion pair": "e⁻ + LuI3 → LuI2⁺ + I⁻ + e⁻", "eV": {"ωB97M-V": 7.6, "PBE0-D3(BJ)": 7.57, "r²SCAN-D4": 7.57, "B2GP-PLYP-D3(BJ)": 7.68, "CCSD(T)": 7.55}, "agreement": "They agree on its sign, and span 0.13 eV (2% of ωB97M-V's).", "of_which_eV": {"zero-point": -0.01, "spin–orbit": 0.02}}]}], "notes": ["In ωB97M-V the lowest dissociative ionisation here is e⁻ + LuI3 → LuI2⁺ + I + 2 e⁻, at 10.52 eV. It's the lowest in the other methods too.", "In ωB97M-V the lowest dissociative attachment here is e⁻ + LuI3 → LuI2 + I⁻, at 0.80 eV. It's the lowest in the other methods too."]}, "structures": [{"species": "LuI3", "spin": "singlet", "in_ωB97X-D3(BJ)": {"parts": [{"part": "Lu", "count": 1, "Hirshfeld_charge_e": 0.63}, {"part": "I", "count": 3, "distances_Å": {"Lu–I": 2.707}, "Hirshfeld_charge_e": -0.21}], "angles_degrees": {"I–Lu–I": [120]}, "zero_point_energy_eV": 0.044, "harmonic_wavenumbers_cm⁻¹": "27 39 41 161 223 223", "atoms_Å": "Lu 0.000 0.000 0.000; I 1.302 -1.589 -1.763; I 0.043 2.689 -0.311; I -1.340 -1.100 2.079"}}, {"species": "LuI3⁺", "spin": "doublet", "⟨S²⟩_in_ωB97M-V": 0.76, "starts_relaxed": {"by the learned potential": 18, "by DFT": 8}, "in_ωB97X-D3(BJ)": {"parts": [{"part": "Lu", "count": 1, "Hirshfeld_charge_e": 0.82, "Hirshfeld_spin": 0.01}, {"part": "I", "count": 1, "distances_Å": {"Lu–I": 2.64}, "Hirshfeld_charge_e": -0.07, "Hirshfeld_spin": 0.0}, {"part": "I", "count": 2, "distances_Å": {"Lu–I": 2.752}, "Hirshfeld_charge_e": 0.12, "Hirshfeld_spin": 0.49}], "angles_degrees": {"I–Lu–I": [72, 118, 119]}, "zero_point_energy_eV": 0.047, "harmonic_wavenumbers_cm⁻¹": "30 32 97 162 190 240", "atoms_Å": "Lu 0.000 0.000 0.000; I 2.100 -1.305 -0.927; I 0.377 2.522 1.034; I -0.528 -0.084 2.699"}}, {"species": "LuI3⁻", "spin": "doublet", "⟨S²⟩_in_ωB97M-V": 0.75, "starts_relaxed": {"by the learned potential": 18, "by DFT": 7}, "in_ωB97X-D3(BJ)": {"parts": [{"part": "Lu", "count": 1, "Hirshfeld_charge_e": 0.1, "Hirshfeld_spin": 0.88}, {"part": "I", "count": 3, "distances_Å": {"Lu–I": 2.788}, "Hirshfeld_charge_e": -0.37, "Hirshfeld_spin": 0.04}], "angles_degrees": {"I–Lu–I": [115]}, "zero_point_energy_eV": 0.037, "harmonic_wavenumbers_cm⁻¹": "29 30 32 142 180 180", "atoms_Å": "Lu 0.000 0.000 0.000; I 2.082 -1.476 -1.122; I 0.396 2.760 -0.016; I -0.999 -1.030 2.392"}}], "notes_on_the_results": {"doubts": ["The spin–orbit shift, which is only rough for a transition metal's ions, is 0.48 eV for e⁻ + LuI3 → LuI2 + I⁺ + 2 e⁻."]}, "run_times": ["ωB97X-D3(BJ) relaxations of a neutral species, with its vibrations, and its single points in four functionals and with spin–orbit coupling, and its ions at that structure, its Hartree–Fock orbitals and its dipole in small fields, in PySCF, 2 runs (3 to 4 atoms): 802 to 1,075 s each on 8 vCPUs (AMD EPYC).", "CCSD(T) in a quadruple-zeta basis, in PySCF, 9 runs (3 to 4 atoms): 94 to 1,131 s each on 8 vCPUs (AMD EPYC).", "search over the ions' shapes, conformers and spins, with the learned potential OrbMol-v2, 2 runs (3 to 4 atoms): 16 to 19 s each on 4 vCPUs (AMD EPYC).", "ωB97X-D3(BJ) relaxations of a cation, with its vibrations, and its single points in four functionals and with spin–orbit coupling, in PySCF, 2 runs (3 to 4 atoms): 616 to 1,547 s each on 8 vCPUs (AMD EPYC).", "ωB97X-D3(BJ) relaxations of an anion, with its vibrations, and its single points in four functionals and with spin–orbit coupling, in PySCF, 2 runs (3 to 4 atoms): 839 to 1,136 s each on 8 vCPUs (AMD EPYC).", "ωB97X-D3(BJ) relaxations of a neutral species, with its vibrations, and its single points in four functionals and with spin–orbit coupling, and its ions at that structure, its Hartree–Fock orbitals and its dipole in small fields, in PySCF (1 atoms): 43 s on 4 vCPUs (AMD EPYC).", "CCSD(T) in a quadruple-zeta basis, in PySCF, 3 runs (1 atoms): 11 to 45 s each on 4 vCPUs (AMD EPYC).", "ωB97X-D3(BJ) relaxations of a cation, with its vibrations, and its single points in four functionals and with spin–orbit coupling, in PySCF (1 atoms): 61 s on 4 vCPUs (AMD EPYC).", "ωB97X-D3(BJ) relaxations of an anion, with its vibrations, and its single points in four functionals and with spin–orbit coupling, in PySCF (1 atoms): 39 s on 4 vCPUs (AMD EPYC)."]}